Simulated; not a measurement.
{"what": "The passage of one Hf atom through monolayer 1H-TaS₂ with one S vacancy in the upper face.", "series": ["Metals through monolayer 1H-TaS₂ with one S vacancy in the upper face (the metal changes)", "Hf through openings in monolayer 1H-TaS₂ (the opening changes)", "Hf through sheets with one chalcogen vacancy in the upper face (the sheet changes)"], "method": "Plane-wave PAW DFT in our DFT code, with a smooth cutoff about 330 eV, Gaussian smearing of 0.1 eV, a dipole correction and a search for lower electronic states at each minimum and top. Structures, and every value that names no other method, are from rev-vdW-DF2 on a shifted 2×2 k-mesh, at its own lattice constant. The values of r²SCAN+rVV10, RPBE are single points at those structures, and not their own minima or saddles. RPBE has no dispersion. In our tests r²SCAN+rVV10 made cells of this sheet magnetic with no guest, which is probably false and makes that method's values noisy. Each value under energies includes the change that rev-vdW-DF2 gave on a shifted 4×4 k-mesh. The periodic cell is neutral, with one guest, and the sheet free-standing, with no substrate, metal film or field. Energies are static, with no zero-point or thermal terms, and with collinear spin and no spin–orbit coupling.", "search": "The learned potential PET-MAD-S 1.6 proposed the structures: it dropped the atom on up to ten spots of each face (or of one, where they're alike) and put it at 16 random places in the sheet, all within 2.5 Å of the defect's middle, and relaxed 14 ways through, of which 3 had their minima relaxed in DFT. The minima and tops given here were then relaxed in rev-vdW-DF2, with every atom free and the cell fixed, the tops by a climbing elastic band. The atom was also dropped into the widest channel, and straight over the potential's best landing, in rev-vdW-DF2 itself. The path is the lowest over all those hops, which may be joined through copies by symmetry. Hops that looked far lower than the highest weren't climbed. No path was tried on which the atom stays behind in place of one of the sheet's, so a lower route may exist.", "lab_check": "The barriers are unchecked, as we found no measured one for a metal's passage through a known opening. Against related measurements, mostly on supported sheets or bulk crystals, r²SCAN+rVV10 missed two of our marks. Taking a top under the free atom's energy plus 0.3 eV as passable, it gave 4 of 5 reported outcomes (3 of them inferred with DFT's help), but not the only one that was blocked, Au at bilayer silica. For K on graphene it gave a binding 46% (0.46 eV) stronger, and a height just over 7% lower, than those on graphite, against marks of 25% and 7%. It met our marks on 6 bond lengths in graphene's holes (1.2% off on average; 4 are EXAFS fits of N-doped carbon powders) and on adatoms' sites and magnetism (5 of 6 right, but not Co's site).", "known_errors": "The search can miss a lower path or minimum. A second one, with other random starts and twice the effort, moved 5 of 58 random cases' barriers by over 0.1 eV: one down by 0.4 eV (53%), and four up by 8 to 14%. Another learned potential led DFT to a barrier over 0.1 eV lower in 2 of 27 (by 4 to 5%), and to such a deeper minimum in 1 of 28 (by 7% of its binding). Cells about twice as large moved 10 barriers by 0.05 eV on average (1.5% of their mean, but 45% of the smallest), and their binding energies by up to 7%, though the cases that depend most on the k-mesh weren't among them. In 4 cases VASP, on the same structures, differed by up to 0.02 eV in the barrier (at most 8%) and up to 0.13 eV in the binding energy (29% of that one).", "definitions": "A minimum counts if the guest has pulled none of the sheet's atoms from its place and lies within 3.3 Å of the defect's axis, or else only where no other was found. A landing is the lowest such one that an atom dropped from that side relaxed into, which can lie within the sheet, or at which the proposed paths stopped at over 2.1 Å from the middle on that side, if the way from there has the same top. A barrier is the path's top over that landing, so it leaves out the energy to get away again afterwards. The binding energy is the free atom's and the empty sheet's, less that of the deepest minimum that counts, which needn't lie on the path. A height is over the sheet's middle plane, as that lies about the atom. The solid metal is hcp Hf.", "empty_sheet": {"cell": "Ta16S31", "unstrained_lattice_constant_A": 3.325, "faces_are_alike": false, "widest_straight_channel_radius_to_the_nuclei_A": 1.9, "cell_moment_muB": {"rev-vdW-DF2": 0.0, "r²SCAN+rVV10": 0.07, "RPBE": 0.0}, "work_function_of_the_upper_face_eV": 5.92, "about": "This is the lowest form that was found from starts near the plain cut. One whose atoms have hopped to other sites could be lower.", "largest_move_as_the_opening_relaxed_A": 0.66}, "free_atom_moment_muB": {"rev-vdW-DF2": 2.0, "r²SCAN+rVV10": 2.0, "RPBE": 2.0}, "energies": {"barrier_from_above_eV": {"rev-vdW-DF2": 2.3, "r²SCAN+rVV10": 2.09, "RPBE": 2.13}, "barrier_from_below_eV": {"rev-vdW-DF2": 2.04, "r²SCAN+rVV10": 1.88, "RPBE": 1.87}, "binding_energy_eV": {"rev-vdW-DF2": 6.58, "r²SCAN+rVV10": 6.59, "RPBE": 5.87}, "top_over_the_free_atom_eV": {"rev-vdW-DF2": -4.29, "r²SCAN+rVV10": -4.5, "RPBE": -3.74}, "deepest_minimum_over_the_solid_metal_eV": {"rev-vdW-DF2": -0.1}, "top_over_the_solid_metal_eV": {"rev-vdW-DF2": 2.19}, "deepest_minimum_over_an_adatom_on_the_perfect_sheet_eV": {"rev-vdW-DF2": 0.57, "r²SCAN+rVV10": 0.43, "RPBE": 0.42}, "top_over_an_adatom_on_the_perfect_sheet_eV": {"rev-vdW-DF2": 2.86, "r²SCAN+rVV10": 2.52, "RPBE": 2.55}}, "agreement": {"barrier_from_above": "The 3 functionals span 0.21 eV (9% of rev-vdW-DF2's value), and agree on the sign.", "binding_energy": "The 3 functionals span 0.72 eV (11% of rev-vdW-DF2's value), and agree on the sign.", "top_over_the_free_atom": "The 3 functionals span 0.76 eV (18% of rev-vdW-DF2's value), and agree on the sign."}, "rates": {"about": "log₁₀ of the passages a second of an atom at the upper landing, by Arrhenius's law with an assumed, and not calculated, attempt frequency of 10¹³ per second. It leaves out getting away on the far side, and the atom's leaving by easier ways.", "at_100_C": {"rev-vdW-DF2": -18.1, "r²SCAN+rVV10": -15.2, "RPBE": -15.8, "spread_in_decades": 2.8}, "at_400_C": {"rev-vdW-DF2": -4.2, "r²SCAN+rVV10": -2.6, "RPBE": -2.9, "spread_in_decades": 1.6}}, "landing_from_above": {"height_A": 2.18, "nearest_neighbours_A": {"S": [2.41, 2.41], "Ta": [2.81, 2.81, 3.34]}, "guest_hirshfeld_moment_muB": 0.0, "guest_bader_charge_e": 1.1, "largest_move_of_a_sheet_atom_A": 0.82, "cell_moment_muB": {"rev-vdW-DF2": 0.0, "r²SCAN+rVV10": 1.31, "RPBE": 0.0}, "work_function_of_the_upper_face_eV": 5.3}, "landing_from_below": {"height_A": -2.47, "nearest_neighbours_A": {"S": [2.31, 2.33, 2.33], "Ta": [3.1, 3.1, 3.14]}, "guest_hirshfeld_moment_muB": 0.0, "guest_bader_charge_e": 1.61, "largest_move_of_a_sheet_atom_A": 0.88, "cell_moment_muB": {"rev-vdW-DF2": 0.0, "r²SCAN+rVV10": 1.32, "RPBE": 0.0}, "work_function_of_the_upper_face_eV": 5.97}, "top_of_the_path": {"height_A": 1.19, "nearest_neighbours_A": {"S": [2.46, 2.48, 2.51, 2.59, 2.81], "Ta": [2.73, 3.14, 3.21]}, "guest_hirshfeld_moment_muB": 0.0, "guest_bader_charge_e": 1.75, "sheet_bonds_opened": ["S–Ta from 2.38 to 4.29 Å", "S–Ta from 2.42 to 3.31 Å", "S–Ta from 2.51 to 5.13 Å", "S–Ta from 2.48 to 4.79 Å"], "sheet_bonds_made": ["S–Ta from 3.92 to 2.46 Å"], "largest_move_of_a_sheet_atom_A": 2.47, "cell_moment_muB": {"rev-vdW-DF2": 0.0, "r²SCAN+rVV10": 0.0, "RPBE": 0.0}, "work_function_of_the_upper_face_eV": 5.4, "energy_of_bending_the_sheet_alone_eV": 4.91}, "path": {"about": "From above to below, in rev-vdW-DF2, without the finer mesh. Energies count from the landing from above, and the images' include the smearing's entropy.", "steps": [{"minimum_eV": 0.0, "height_A": 2.18, "nearest_neighbours_A": {"S": [2.41, 2.41], "Ta": [2.81, 2.81, 3.34]}}, {"hop": "climbed", "top_eV": 2.32, "images_height_A": [2.18, 1.63, 1.57, 1.91, 1.19, 0.24, -0.38, 0.12, -1.09], "images_eV": [0.01, 0.53, 1.02, 1.87, 2.34, 1.98, 1.47, 1.95, 1.51], "images_cell_moment_muB": [0, 0, 0, 0, 0, 0, 0, 0, 0], "its_dips_relaxed": [{"minimum_eV": 1.21, "height_A": -0.73, "nearest_neighbours_A": {"S": [2.37, 2.41, 2.42, 2.62, 2.63], "Ta": [2.88, 3.13, 3.37, 3.42, 3.57]}}]}, {"minimum_eV": 1.5, "height_A": -1.09, "nearest_neighbours_A": {"S": [2.34, 2.36, 2.42, 2.52], "Ta": [2.92, 3.06, 3.25, 3.45]}}, {"hop": "climbed", "top_eV": 1.67, "images_height_A": [-1.09, -1.14, -1.2, -1.12, -1.14, -1.11, -1.07, -1.17], "images_eV": [1.51, 1.55, 1.64, 1.69, 1.57, 1.26, 1.11, 1.09], "images_cell_moment_muB": [0, 0, 0, 0, 0, 0, 0, 0]}, {"minimum_eV": 1.07, "height_A": -1.17, "nearest_neighbours_A": {"S": [2.36, 2.54, 2.56, 2.63, 2.77], "Ta": [2.99, 3.0, 3.15, 3.47]}}, {"hop": "climbed", "top_eV": 1.59, "images_height_A": [-1.17, -1.38, -1.65, -1.69, -1.73, -1.82], "images_eV": [1.09, 1.41, 1.6, 1.06, 0.57, 0.5], "images_cell_moment_muB": [0, 0, 0, 0, 0, 0]}, {"minimum_eV": 0.5, "height_A": -1.82, "nearest_neighbours_A": {"S": [2.44, 2.45, 2.56], "Ta": [2.86, 2.87, 3.35]}}, {"hop": "climbed", "top_eV": 0.5, "images_height_A": [-1.82, -1.87, -2.26, -2.39, -2.47], "images_eV": [0.5, 0.51, 0.42, 0.37, 0.28], "images_cell_moment_muB": [0, 0, 0, 0, 0]}, {"minimum_eV": 0.26, "height_A": -2.47, "nearest_neighbours_A": {"S": [2.31, 2.33, 2.33], "Ta": [3.1, 3.1, 3.14]}}], "crosses_this_far_from_the_axis_A": 1.8, "higher_paths_tops_eV": [2.35, 2.62]}, "structures": {"about": "Cartesian positions in Å, from rev-vdW-DF2, of the guest and of 24 of the sheet's atoms about its way.", "cell": [[13.302, 0.0, 0.0], [-6.651, 11.52, 0.0], [0.0, 0.0, 17.0]], "empty": ["Ta -1.92 1.11 -0.05", "S 0.00 0.00 -0.91", "Ta -3.37 3.79 0.00", "S -1.64 2.89 1.57", "S -1.68 2.93 -1.62", "Ta 0.00 -2.22 -0.06", "S 1.67 -2.86 1.57", "S 1.70 -2.92 -1.63", "Ta 1.93 1.11 -0.06", "S 3.31 -0.02 1.57", "S 3.38 -0.01 -1.63", "Ta 0.00 3.83 -0.02", "S 1.64 2.88 1.57", "S 1.68 2.93 -1.63", "S 0.00 5.74 1.56", "S 0.00 5.75 -1.57", "Ta 3.33 -1.92 -0.02", "Ta 3.36 3.80 0.00", "Ta -4.97 1.02 0.00", "S -3.32 -0.02 1.57", "S -3.37 -0.01 -1.62", "Ta -3.32 -1.92 -0.02", "S -1.67 -2.86 1.57", "S -1.70 -2.92 -1.63"], "landing_from_above": ["Hf -0.01 1.21 2.11", "Ta -1.62 0.92 -0.17", "S 0.00 -0.04 -1.72", "Ta -3.34 3.85 0.02", "S -1.72 2.83 1.61", "S -1.66 2.91 -1.57", "Ta 0.00 -1.94 -0.12", "S 1.61 -2.80 1.54", "S 1.67 -2.90 -1.62", "Ta 1.61 0.92 -0.17", "S 3.19 -0.01 1.53", "S 3.37 0.00 -1.61", "Ta 0.00 3.83 0.03", "S 1.71 2.83 1.62", "S 1.66 2.91 -1.56", "S 0.00 5.73 1.61", "S 0.00 5.75 -1.53", "Ta 3.29 -1.92 -0.03", "Ta 3.34 3.86 0.02", "Ta -4.93 0.95 0.04", "S -3.18 -0.02 1.54", "S -3.37 0.00 -1.62", "Ta -3.28 -1.92 -0.03", "S -1.61 -2.80 1.54", "S -1.67 -2.90 -1.62"], "landing_from_below": ["Hf 0.00 1.95 -2.58", "Ta -1.63 0.91 -0.15", "S 0.00 -0.22 -1.76", "Ta -3.39 3.91 0.07", "S -1.61 2.79 1.45", "S -1.87 2.98 -1.66", "Ta 0.00 -1.85 0.01", "S 1.63 -2.81 1.58", "S 1.63 -2.93 -1.52", "Ta 1.63 0.91 -0.15", "S 3.21 0.02 1.51", "S 3.35 0.01 -1.63", "Ta 0.00 3.85 -0.09", "S 1.61 2.79 1.45", "S 1.87 2.98 -1.66", "S 0.00 5.72 1.53", "S 0.00 5.80 -1.60", "Ta 3.30 -1.90 -0.02", "Ta 3.39 3.91 0.07", "Ta -5.00 0.94 0.02", "S -3.21 0.02 1.51", "S -3.35 0.01 -1.63", "Ta -3.30 -1.90 -0.02", "S -1.63 -2.81 1.58", "S -1.63 -2.93 -1.52"], "top_of_the_path": ["Hf -0.40 1.30 1.40", "Ta -3.05 1.49 2.01", "S -0.04 -0.01 -0.65", "Ta -3.29 4.01 0.05", "S -1.68 3.45 2.02", "S -1.66 2.44 -0.84", "Ta 0.00 -2.35 -0.29", "S 1.65 -2.82 1.37", "S 1.71 -2.98 -1.84", "Ta 2.07 1.11 -0.65", "S 3.20 0.00 1.24", "S 3.47 -0.15 -2.00", "Ta -0.06 4.07 -0.02", "S 1.60 2.76 1.35", "S 1.53 3.05 -1.85", "S 0.05 5.91 1.51", "S -0.07 5.76 -1.70", "Ta 3.35 -1.98 -0.25", "Ta 3.33 3.79 -0.17", "Ta -5.25 1.08 -0.18", "S -1.61 0.24 3.33", "S -3.20 -0.01 0.21", "Ta -3.39 -2.32 -0.30", "S -1.67 -2.91 1.36", "S -1.68 -3.02 -1.90"]}, "run_times": ["relaxation with rev-vdW-DF2 in our DFT code (3 atoms): 9 s on 8 vCPUs (AMD EPYC).", "starting structures, relaxed by the learned potential PET-MAD-S 1.6 (47 atoms): 53 s on 4 vCPUs (AMD EPYC).", "rev-vdW-DF2 relaxations in our DFT code, with searches for lower electronic states, 36 runs (47 to 48 atoms): 70 to 751 s each on 16 vCPUs (AMD EPYC, AMD EPYC 9755, Intel Xeon).", "a search for resting places and paths, by the learned potential PET-MAD-S 1.6 (48 atoms): 1,401 s on 8 vCPUs (AMD EPYC).", "rev-vdW-DF2 climbing elastic band in our DFT code, with a search for lower electronic states at its top, 12 runs (48 atoms): 353 to 1,112 s each on 16 vCPUs (AMD EPYC, AMD EPYC 9755, Intel Xeon).", "single points in our DFT code, with searches for lower electronic states, by rev-vdW-DF2, r²SCAN+rVV10, RPBE, 5 runs (1 to 48 atoms): 48 to 1,160 s each on 16 vCPUs (AMD EPYC, Intel Xeon).", "single points in our DFT code, with searches for lower electronic states, by rev-vdW-DF2 (47 atoms): 104 s on 16 vCPUs (AMD EPYC 9755).", "rev-vdW-DF2 relaxation of the solid metal in our DFT code (2 atoms): 20 s on 8 vCPUs (Intel Xeon)."]}